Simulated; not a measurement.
{"series": "Wet etching by peracetic acid, as an oxidant, with 3 further water molecules: Si–H, with SiH₃ or GeH₃ on the centre", "what_changes": "the number of GeH₃ groups on the centre", "about": "These values are gathered from the members' own records, and the series may have further members that aren't given here. A pair of members is compared in the methods that have both. The methods disagree on it if two put it in opposite orders, each by more than any stated margin, and it's otherwise too close to tell if one is within that margin. Signs are counted likewise. A percentage is null where the mean size is within the margin. Agreement between methods doesn't show that they're right.", "quantities": [{"quantity": "the free-energy barrier at 25 °C, in kJ/mol, as the largest rise from the separate reactants, their complex or an intermediate", "methods_and_checks": ["Each cluster is a free molecule, whose name gives the bond that breaks after a dash, or as atoms 1 and 2 of its SMILES, and one step's rate isn't a film's etch rate. The functionals' values are def2-TZVPD single points by PySCF 2.15.1, in SMD water unless another continuum is named, on B3LYP-D4's structures, which a learned potential proposed, and with B3LYP-D4's vibrations. Any CCSD(T) is Psi4 1.11's DLPNO, with MP2's correction to the basis limit and ωB97M-V's solvation. The separate reactants are the cluster alone, and the etchant with its waters, each at 1 mol/L but for water, which is pure. Every method's barrier is along the path whose top is the lowest found by ωB97M-V, though it may start from a minimum beside that path, and every method's highest free energy is on that same path, which needn't be the lowest by the other methods. These calculations missed their check against measurements. ωB97M-V's barriers are 13 kJ/mol (17%) off on average for molecules in water, and order 49 of 53 clearly different pairs rightly, but its differences are about as far off as the measured ones are large. Against films' etch rates it's 27 kJ/mol (30%) off for Si, Ge and their compounds, and 44 (54%) too low for metals' oxides. It orders only 24 of 35 clear pairs of films rightly, and wrongly makes nitride faster than silica in dilute HF, and Ge slower than Si in H₂O₂.", "In our oxidations by peroxides, ωB97M-V is on average 14 kJ/mol (about 12% of the barrier) above CCSD(T) at 100 highest saddles whose O–O is over 1.7 Å, by up to 49, but on average level with it at 292 shorter ones. So a barrier with a long O–O is probably too high, and its choice between two mechanisms with unlike O–O lengths is unreliable.", "The products' complex is the lowest oxidised form that was found, which may lie further steps beyond the last saddle."], "members": [{"member": "Si(SiH₃)₃–H", "note": "Oxidation in one step. Its record lists a doubt.", "ωB97M-V": 143.7, "LC-ωPBE-D3(BJ)": 163.0, "ωB97M-V in C-PCM": 155.1}, {"member": "Si(GeH₃)(SiH₃)₂–H", "note": "Oxidation in one step. Its record lists a doubt.", "ωB97M-V": 143.8, "LC-ωPBE-D3(BJ)": 162.6, "ωB97M-V in C-PCM": 156.3}, {"member": "Si(GeH₃)₂(SiH₃)–H", "note": "Oxidation in one step. Its record lists a doubt.", "ωB97M-V": 140.0, "PBE0-D3(BJ)": 108.3, "r²SCAN-D4": 73.8, "LC-ωPBE-D3(BJ)": 159.1, "ωB97M-V in C-PCM": 157.2}, {"member": "Si(GeH₃)₃–H", "note": "Oxidation in one step. Its record lists a doubt.", "ωB97M-V": 141.2, "PBE0-D3(BJ)": 107.7, "r²SCAN-D4": 74.6, "LC-ωPBE-D3(BJ)": 160.1, "ωB97M-V in C-PCM": 157.2}]}, {"quantity": "the path's highest free energy above the separate reactants at 25 °C, in kJ/mol", "methods_and_checks": ["Each cluster is a free molecule, whose name gives the bond that breaks after a dash, or as atoms 1 and 2 of its SMILES, and one step's rate isn't a film's etch rate. The functionals' values are def2-TZVPD single points by PySCF 2.15.1, in SMD water unless another continuum is named, on B3LYP-D4's structures, which a learned potential proposed, and with B3LYP-D4's vibrations. Any CCSD(T) is Psi4 1.11's DLPNO, with MP2's correction to the basis limit and ωB97M-V's solvation. The separate reactants are the cluster alone, and the etchant with its waters, each at 1 mol/L but for water, which is pure. Every method's barrier is along the path whose top is the lowest found by ωB97M-V, though it may start from a minimum beside that path, and every method's highest free energy is on that same path, which needn't be the lowest by the other methods. These calculations missed their check against measurements. ωB97M-V's barriers are 13 kJ/mol (17%) off on average for molecules in water, and order 49 of 53 clearly different pairs rightly, but its differences are about as far off as the measured ones are large. Against films' etch rates it's 27 kJ/mol (30%) off for Si, Ge and their compounds, and 44 (54%) too low for metals' oxides. It orders only 24 of 35 clear pairs of films rightly, and wrongly makes nitride faster than silica in dilute HF, and Ge slower than Si in H₂O₂.", "In our oxidations by peroxides, ωB97M-V is on average 14 kJ/mol (about 12% of the barrier) above CCSD(T) at 100 highest saddles whose O–O is over 1.7 Å, by up to 49, but on average level with it at 292 shorter ones. So a barrier with a long O–O is probably too high, and its choice between two mechanisms with unlike O–O lengths is unreliable.", "The products' complex is the lowest oxidised form that was found, which may lie further steps beyond the last saddle."], "members": [{"member": "Si(SiH₃)₃–H", "ωB97M-V": 143.7, "LC-ωPBE-D3(BJ)": 163.0, "ωB97M-V in C-PCM": 155.1}, {"member": "Si(GeH₃)(SiH₃)₂–H", "ωB97M-V": 143.8, "LC-ωPBE-D3(BJ)": 162.6, "ωB97M-V in C-PCM": 156.3}, {"member": "Si(GeH₃)₂(SiH₃)–H", "ωB97M-V": 140.0, "PBE0-D3(BJ)": 108.3, "r²SCAN-D4": 73.8, "LC-ωPBE-D3(BJ)": 159.1, "ωB97M-V in C-PCM": 157.2}, {"member": "Si(GeH₃)₃–H", "ωB97M-V": 141.2, "PBE0-D3(BJ)": 107.7, "r²SCAN-D4": 74.6, "LC-ωPBE-D3(BJ)": 160.1, "ωB97M-V in C-PCM": 157.2}]}, {"quantity": "the free energy of the whole reaction with the neutral reagent, between separate molecules with no explicit water at 25 °C, in kJ/mol", "methods_and_checks": ["Each cluster is a free molecule, whose name gives the bond that breaks after a dash, or as atoms 1 and 2 of its SMILES, and one step's rate isn't a film's etch rate. The functionals' values are def2-TZVPD single points by PySCF 2.15.1, in SMD water unless another continuum is named, on B3LYP-D4's structures, which a learned potential proposed, and with B3LYP-D4's vibrations. Any CCSD(T) is Psi4 1.11's DLPNO, with MP2's correction to the basis limit and ωB97M-V's solvation. The separate reactants are the cluster alone, and the etchant with its waters, each at 1 mol/L but for water, which is pure.", "Against eight measured equilibria, ωB97M-V's net reactions are 28 kJ/mol (109%) too favourable for the four in which HF replaces a borate's OH, and 6 (47%) off on average for the rest."], "members": [{"member": "Si(SiH₃)₃–H", "ωB97M-V": -395.1, "PBE0-D3(BJ)": -386.7, "r²SCAN-D4": -381.6, "LC-ωPBE-D3(BJ)": -396.7, "CCSD(T)": -402.4, "ωB97M-V in C-PCM": -390.6}, {"member": "Si(GeH₃)(SiH₃)₂–H", "ωB97M-V": -396.4, "PBE0-D3(BJ)": -387.8, "r²SCAN-D4": -383.0, "LC-ωPBE-D3(BJ)": -397.9, "CCSD(T)": -404.1, "ωB97M-V in C-PCM": -392.1}, {"member": "Si(GeH₃)₂(SiH₃)–H", "ωB97M-V": -398.4, "PBE0-D3(BJ)": -389.6, "r²SCAN-D4": -385.1, "LC-ωPBE-D3(BJ)": -399.8, "CCSD(T)": -406.7, "ωB97M-V in C-PCM": -394.2}, {"member": "Si(GeH₃)₃–H", "ωB97M-V": -400.2, "PBE0-D3(BJ)": -391.2, "r²SCAN-D4": -386.9, "LC-ωPBE-D3(BJ)": -401.4, "CCSD(T)": -408.5, "ωB97M-V in C-PCM": -395.9}], "agreement": {"margin": 4.0, "all methods": {"on_each_member's_sign": {"agree": 4, "disagree": 0}, "on_each_pair's_order": {"agree": 1, "disagree": 0, "too_close_to_tell": 5}}, "PBE0-D3(BJ) against ωB97M-V": {"on_each_member's_sign": {"agree": 4, "disagree": 0}, "on_each_pair's_order": {"agree": 1, "disagree": 0, "too_close_to_tell": 5}, "mean_difference": 8.7, "mean_absolute_difference_as_percent_of_the_mean_size": 2.2, "mean_absolute_difference_in_changes_between_members_as_percent_of_their_mean_size": null}, "r²SCAN-D4 against ωB97M-V": {"on_each_member's_sign": {"agree": 4, "disagree": 0}, "on_each_pair's_order": {"agree": 1, "disagree": 0, "too_close_to_tell": 5}, "mean_difference": 13.4, "mean_absolute_difference_as_percent_of_the_mean_size": 3.4, "mean_absolute_difference_in_changes_between_members_as_percent_of_their_mean_size": null}, "LC-ωPBE-D3(BJ) against ωB97M-V": {"on_each_member's_sign": {"agree": 4, "disagree": 0}, "on_each_pair's_order": {"agree": 1, "disagree": 0, "too_close_to_tell": 5}, "mean_difference": -1.42, "mean_absolute_difference_as_percent_of_the_mean_size": 0.4, "mean_absolute_difference_in_changes_between_members_as_percent_of_their_mean_size": null}, "CCSD(T) against ωB97M-V": {"on_each_member's_sign": {"agree": 4, "disagree": 0}, "on_each_pair's_order": {"agree": 1, "disagree": 0, "too_close_to_tell": 5}, "mean_difference": -7.9, "mean_absolute_difference_as_percent_of_the_mean_size": 2.0, "mean_absolute_difference_in_changes_between_members_as_percent_of_their_mean_size": null}, "ωB97M-V in C-PCM against ωB97M-V": {"on_each_member's_sign": {"agree": 4, "disagree": 0}, "on_each_pair's_order": {"agree": 1, "disagree": 0, "too_close_to_tell": 5}, "mean_difference": 4.32, "mean_absolute_difference_as_percent_of_the_mean_size": 1.1, "mean_absolute_difference_in_changes_between_members_as_percent_of_their_mean_size": null}}}]}